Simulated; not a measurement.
{"formula": "La5Zn2Sn", "space_group": "I4/mcm", "property": "phonon-limited electrical resistivity", "method": {"name": "An attempt at harmonic phonons and their coupling to the electrons by linear response in r²SCAN, without spin–orbit coupling", "program": "dft", "known_error": "In our tests, several metals that have been made had an imaginary phonon in PBEsol, and of the 48 that didn't, three had one in r²SCAN."}, "notes": ["The run wasn't on the structure given, but on the one to which it relaxes again in r²SCAN without moments.", "The remaining notes are on the crystal's structure and ground state.", "r²SCAN can give a metal moments that are too large, or that the real one lacks, and can choose the wrong order."], "caution": "The crystal's structure or ground state is in some doubt; see the notes after the results.", "values": {"resistivity_300K_microohm_cm": null}, "structure": {"cell": {"a": 8.634, "c": 13.303}, "sites": [["La", "4c", 0, 0, 0], ["La", "16l", 0.1572, 0.6572, 0.3548], ["Zn", "8h", 0.1377, 0.6377, 0], ["Sn", "4a", 0, 0, 0.25]], "relaxed_in": "r²SCAN", "starting_structure": "a measured one from the Crystallography Open Database"}, "ground_state": {"method": "r²SCAN", "program": "dft", "energy_above_hull_meV_per_atom": 11, "magnetic_order": "ferromagnetic"}, "notes_on_the_results": {"notes": ["No value is given. The ground state has moments, which a run in PBEsol didn't keep, and this calculation is of the crystal without them.", "In r²SCAN it has an imaginary harmonic phonon, of 1.9i meV at q = (0, 0, 1) in the reciprocal axes of the cell that is given, which is small enough to be an error of the meshes or the functional. In that phonon, La has 76% of the atoms' mean square displacement and Sn 24%. That displacement is 91% along c. Of the mean square motion between La and its nearest neighbours (Sn and Zn), 8% is along the bonds and the rest across them. There were 2 runs, in which the phonons' mesh, the k-points and the Fermi surface's mesh stood for supercells of the following widths. At 12, 37 and 98 Å, a calculated phonon was imaginary, at 2.0i meV. At 12, 49 and 98 Å, a calculated phonon was imaginary, at 1.9i meV.", "The remaining notes are on the crystal's structure and ground state.", "Its cell's c ends 7% shorter than in the measured structure from which it began, which is beyond the usual error."]}, "run_times": {"this_property": ["r²SCAN single point (16 atoms, 3×3×3 k-mesh): 16 s on 4 vCPUs (Intel Xeon).", "r²SCAN single point (16 atoms, 200 k-points): 20 s on 16 vCPUs (Intel Xeon).", "r²SCAN relaxation (16 atoms, 75 k-points, 4 steps): 7 s on 16 vCPUs (AMD EPYC).", "r²SCAN DFPT electron–phonon coupling with its ground state, Boltzmann resistivity and Eliashberg equations, completed despite an imaginary phonon, 2 runs (16 atoms, 4-point q-mesh, 2,048-point fine k- and q-mesh): 58 min (108 k-points) and 84 min (256 k-points) on 60 vCPUs (Intel Xeon).", "Together these used 143 vCPU-hours."]}}